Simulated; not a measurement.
{"formula": "In(SeO3)F", "space_group": "P2_1/m", "property": "band gap", "method": {"name": "HSE06, without phonons or spin–orbit coupling, but for the values that name the coupling", "program": "dft"}, "notes": ["HSE06's band edges were sought on its k-mesh, at points where the ground state's bands lie at or near their edges, and where its own levels pointed to a narrower gap. So a place that symmetry doesn't fix is usually taken from those bands, and is only rough.", "Coordinates of k are in the reciprocal axes of the conventional cell."], "values": {"band_gap_eV": 4.46, "gap_type": "indirect", "valence_top_at": "near k = (0.5, 0.24, −0.5)", "conduction_bottom_at": "Γ", "least_direct_gap_eV": 5.18, "least_direct_gap_at": "zone-boundary point k = (0.5, 0, −0.5)", "band_gap_with_spin_orbit_eV": 4.46}, "structure": {"cell": {"a": 4.235, "b": 6.757, "c": 6.336, "beta": 95.54}, "sites": [["In", "2e", 0.0451, 0.25, 0.1266], ["Se", "2e", 0.8296, 0.25, 0.637], ["O", "2e", 0.1155, 0.25, 0.4714], ["O", "4f", 0.0421, 0.5722, 0.1787], ["F", "2e", 0.5433, 0.25, 0.1364]], "relaxed_in": "r²SCAN", "starting_structure": "a calculated one, made by putting other elements into a structure from the Materials Project or the Crystallography Open Database and relaxing it with the learned potential PET-OMat"}, "ground_state": {"method": "r²SCAN", "program": "dft", "energy_above_hull_meV_per_atom": 10, "band_gap_eV": 3.54, "magnetic_order": "none"}, "notes_on_the_results": {"notes": ["Spin–orbit coupling doesn't change the gap in r²SCAN on this structure, and so is taken not to change HSE06's.", "The remaining notes are on the crystal's structure and ground state.", "The crystal lies 10 meV per atom above another structure of this formula, one from OQMD in space group P-1."], "on_the_method": {"known_error": "In our tests on crystals other than halides to which it gave 4 to 6 eV, HSE06 missed 14 measured band gaps by 0.4 eV on average, nearly always too narrow, and 28 edges of absorption by as much, either way."}}, "run_times": {"this_property": ["HSE06 single point with band energies (12 atoms, 36 k-points, bands at 5 k-points): 17 s on 16 vCPUs (AMD EPYC).", "r²SCAN+SOC single point with band energies (12 atoms, 48 k-points, with a search for the band edges over many further k-points): 14 s on 16 vCPUs (AMD EPYC).", "Together these used 8.3 vCPU-minutes.", "Of these, the runs added for a study of the band edges with spin–orbit coupling (methods run: r²SCAN+SOC) used 3.7 vCPU-minutes.", "A calculation may also rest on runs that weren't added for it."]}}